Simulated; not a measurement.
{"series": "Responses to fields and strains: ZrO2 with 1 X on cation sites and 1 anion vacancy, in a cell of 32 formula units, as a (111) film at +2% strain", "what_changes": "the element X", "about": "These values are gathered from the members' own records, and the series may have further members that aren't given here. A pair of members is compared in the methods that have both. The methods disagree on it if two put it in opposite orders, each by more than any stated margin, and it's otherwise too close to tell if one is within that margin. Signs are counted likewise. A percentage is null where the mean size is within the margin. Agreement between methods doesn't show that they're right.", "quantities": [{"quantity": "the polar phase's static permittivity normal to the film", "methods_and_checks": ["DFT, for one domain at 0 K, from structures that the learned potential PET-MAD proposed. Each functional has its own relaxations. Against measurements, the static permittivity of stress-free cells in r²SCAN+rVV10 had errors of −31 to +145% (8 values) in HfO2 and its alloys and −11 to +27% (6 values) in ZrO2 and its alloys."], "members": [{"member": "Sr", "r²SCAN+rVV10": 27.2, "r²SCAN": 28.1, "PBEsol": 28.5, "LDA": 27.2}, {"member": "Mg", "r²SCAN+rVV10": 27.5, "r²SCAN": 27.7, "PBEsol": 28.8, "LDA": 29.5}, {"member": "Ca", "r²SCAN+rVV10": 28.1, "r²SCAN": 28.5, "PBEsol": 29.1, "LDA": 29.6}, {"member": "Ba", "r²SCAN+rVV10": 26.5, "r²SCAN": 27.6, "PBEsol": 28.0, "LDA": 26.0}, {"member": "Be", "note": "In r²SCAN the polar cell lies 25% of the way from the pure phase to the tetragonal phase, so its piezoelectric constants can be far from an undistorted one's.", "r²SCAN+rVV10": 30.0, "r²SCAN": 31.6, "PBEsol": 31.7, "LDA": 30.5}, {"member": "Zn", "r²SCAN+rVV10": 27.5, "r²SCAN": 28.0, "PBEsol": 28.7, "LDA": 28.6}], "agreement": {"margin": 0.3, "all methods": {"on_each_member's_sign": {"agree": 6, "disagree": 0}, "on_each_pair's_order": {"agree": 10, "disagree": 1, "too_close_to_tell": 4}}, "r²SCAN against r²SCAN+rVV10": {"on_each_member's_sign": {"agree": 6, "disagree": 0}, "on_each_pair's_order": {"agree": 11, "disagree": 0, "too_close_to_tell": 4}, "mean_difference": 0.783, "mean_absolute_difference_as_percent_of_the_mean_size": 2.8, "mean_absolute_difference_in_changes_between_members_as_percent_of_their_mean_size": 47.0}, "PBEsol against r²SCAN+rVV10": {"on_each_member's_sign": {"agree": 6, "disagree": 0}, "on_each_pair's_order": {"agree": 11, "disagree": 0, "too_close_to_tell": 4}, "mean_difference": 1.33, "mean_absolute_difference_as_percent_of_the_mean_size": 4.8, "mean_absolute_difference_in_changes_between_members_as_percent_of_their_mean_size": 21.8}, "LDA against r²SCAN+rVV10": {"on_each_member's_sign": {"agree": 6, "disagree": 0}, "on_each_pair's_order": {"agree": 11, "disagree": 0, "too_close_to_tell": 4}, "mean_difference": 0.767, "mean_absolute_difference_as_percent_of_the_mean_size": 3.4, "mean_absolute_difference_in_changes_between_members_as_percent_of_their_mean_size": 87.1}}}, {"quantity": "the polar phase's e33, in C/m²", "methods_and_checks": ["DFT, for one domain at 0 K, from structures that the learned potential PET-MAD proposed. Each functional has its own relaxations. Signs are for an axis along the polarisation, as counted from the fluorite structure. This quantity wasn't checked against measurements in HfO2 or ZrO2."], "members": [{"member": "Sr", "r²SCAN+rVV10": -1.44, "r²SCAN": -1.37, "PBEsol": -1.33, "LDA": -1.44}, {"member": "Mg", "r²SCAN+rVV10": -1.28, "r²SCAN": -1.28, "PBEsol": -1.21, "LDA": -1.17}, {"member": "Ca", "r²SCAN+rVV10": -1.26, "r²SCAN": -1.19, "PBEsol": -1.18, "LDA": -1.18}, {"member": "Ba", "r²SCAN+rVV10": -1.51, "r²SCAN": -1.5, "PBEsol": -1.43, "LDA": -1.51}, {"member": "Be", "note": "In r²SCAN the polar cell lies 25% of the way from the pure phase to the tetragonal phase, so its piezoelectric constants can be far from an undistorted one's.", "r²SCAN+rVV10": -2.01, "r²SCAN": -1.89, "PBEsol": -1.93, "LDA": -2.16}, {"member": "Zn", "r²SCAN+rVV10": -1.3, "r²SCAN": -1.26, "PBEsol": -1.23, "LDA": -1.23}], "agreement": {"margin": 0.015, "all methods": {"on_each_member's_sign": {"agree": 6, "disagree": 0}, "on_each_pair's_order": {"agree": 13, "disagree": 1, "too_close_to_tell": 1}}, "r²SCAN against r²SCAN+rVV10": {"on_each_member's_sign": {"agree": 6, "disagree": 0}, "on_each_pair's_order": {"agree": 14, "disagree": 1}, "mean_difference": 0.0517, "mean_absolute_difference_as_percent_of_the_mean_size": 3.5, "mean_absolute_difference_in_changes_between_members_as_percent_of_their_mean_size": 17.7}, "PBEsol against r²SCAN+rVV10": {"on_each_member's_sign": {"agree": 6, "disagree": 0}, "on_each_pair's_order": {"agree": 15, "disagree": 0}, "mean_difference": 0.0817, "mean_absolute_difference_as_percent_of_the_mean_size": 5.6, "mean_absolute_difference_in_changes_between_members_as_percent_of_their_mean_size": 5.0}, "LDA against r²SCAN+rVV10": {"on_each_member's_sign": {"agree": 6, "disagree": 0}, "on_each_pair's_order": {"agree": 14, "disagree": 0, "too_close_to_tell": 1}, "mean_difference": 0.0183, "mean_absolute_difference_as_percent_of_the_mean_size": 4.7, "mean_absolute_difference_in_changes_between_members_as_percent_of_their_mean_size": 35.2}}}, {"quantity": "the polar phase's d33 with its plane clamped, in pm/V", "methods_and_checks": ["DFT, for one domain at 0 K, from structures that the learned potential PET-MAD proposed. Each functional has its own relaxations. Signs are for an axis along the polarisation, as counted from the fluorite structure. This quantity wasn't checked against measurements in HfO2 or ZrO2."], "members": [{"member": "Sr", "r²SCAN+rVV10": -0.79, "r²SCAN": -1.07, "PBEsol": -0.52, "LDA": 0.5}, {"member": "Mg", "r²SCAN+rVV10": 1.33, "r²SCAN": 0.39, "PBEsol": 1.51, "LDA": 5.75}, {"member": "Ca", "r²SCAN+rVV10": 1.02, "r²SCAN": 0.41, "PBEsol": 1.06, "LDA": 4.5}, {"member": "Ba", "r²SCAN+rVV10": -1.57, "r²SCAN": -1.91, "PBEsol": -1.3, "LDA": -0.74}, {"member": "Be", "note": "In r²SCAN the polar cell lies 25% of the way from the pure phase to the tetragonal phase, so its piezoelectric constants can be far from an undistorted one's.", "r²SCAN+rVV10": 1.17, "r²SCAN": 1.8, "PBEsol": 1.7, "LDA": 2.1}, {"member": "Zn", "r²SCAN+rVV10": 1.01, "r²SCAN": 0.41, "PBEsol": 1.16, "LDA": 3.88}], "agreement": {"margin": 0.05, "all methods": {"on_each_member's_sign": {"agree": 5, "disagree": 1}, "on_each_pair's_order": {"agree": 9, "disagree": 4, "too_close_to_tell": 2}}, "r²SCAN against r²SCAN+rVV10": {"on_each_member's_sign": {"agree": 6, "disagree": 0}, "on_each_pair's_order": {"agree": 11, "disagree": 1, "too_close_to_tell": 3}, "mean_difference": -0.357, "mean_absolute_difference_as_percent_of_the_mean_size": 49.3, "mean_absolute_difference_in_changes_between_members_as_percent_of_their_mean_size": 44.6}, "PBEsol against r²SCAN+rVV10": {"on_each_member's_sign": {"agree": 6, "disagree": 0}, "on_each_pair's_order": {"agree": 13, "disagree": 1, "too_close_to_tell": 1}, "mean_difference": 0.24, "mean_absolute_difference_as_percent_of_the_mean_size": 20.9, "mean_absolute_difference_in_changes_between_members_as_percent_of_their_mean_size": 14.2}, "LDA against r²SCAN+rVV10": {"on_each_member's_sign": {"agree": 5, "disagree": 1}, "on_each_pair's_order": {"agree": 12, "disagree": 2, "too_close_to_tell": 1}, "mean_difference": 2.3, "mean_absolute_difference_as_percent_of_the_mean_size": 200.6, "mean_absolute_difference_in_changes_between_members_as_percent_of_their_mean_size": 133.3}}}, {"quantity": "the tetragonal phase's static permittivity normal to the film, with its fourfold axis at about 55° to the film's normal", "methods_and_checks": ["DFT, for one domain at 0 K, from structures that the learned potential PET-MAD proposed. Each functional has its own relaxations. Against measurements, the static permittivity of stress-free cells in r²SCAN+rVV10 had errors of −31 to +145% (8 values) in HfO2 and its alloys and −11 to +27% (6 values) in ZrO2 and its alloys."], "members": [{"member": "Sr", "note": "In every method the tetragonal cell has distorted with the cell's own period, and only 33 to 44% of the Hf and Zr that could have eight bonds keep them. That can halve its permittivity.", "r²SCAN+rVV10": 28.1, "r²SCAN": 29.6, "PBEsol": 28.4, "LDA": 26.6}, {"member": "Mg", "note": "In every method the tetragonal cell has distorted with the cell's own period, and only 52 to 70% of the Hf and Zr that could have eight bonds keep them. That can halve its permittivity.", "r²SCAN+rVV10": 28.9, "r²SCAN": 29.5, "PBEsol": 29.7, "LDA": 28.3}, {"member": "Ca", "note": "In every method the tetragonal cell has distorted with the cell's own period, and only 52 to 66% of the Hf and Zr that could have eight bonds keep them. That can halve its permittivity.", "r²SCAN+rVV10": 29.8, "r²SCAN": 30.6, "PBEsol": 30.9, "LDA": 29.2}, {"member": "Ba", "note": "In every method the tetragonal cell has distorted with the cell's own period, and only 33 to 44% of the Hf and Zr that could have eight bonds keep them. That can halve its permittivity.", "r²SCAN+rVV10": 28.8, "r²SCAN": 28.9, "PBEsol": 32.8, "LDA": 41.0}, {"member": "Be", "note": "In every method the tetragonal cell has distorted with the cell's own period, and only 33 to 44% of the Hf and Zr that could have eight bonds keep them. That can halve its permittivity.", "r²SCAN+rVV10": 25.8, "r²SCAN": 26.3, "PBEsol": 26.9, "LDA": 25.3}, {"member": "Zn", "note": "In every method the tetragonal cell has distorted with the cell's own period, and only 22 to 66% of the Hf and Zr that could have eight bonds keep them. That can halve its permittivity.", "r²SCAN+rVV10": 30.0, "r²SCAN": 30.3, "PBEsol": 30.6, "LDA": 31.1}], "agreement": {"margin": 0.3, "all methods": {"on_each_member's_sign": {"agree": 6, "disagree": 0}, "on_each_pair's_order": {"agree": 9, "disagree": 4, "too_close_to_tell": 2}}, "r²SCAN against r²SCAN+rVV10": {"on_each_member's_sign": {"agree": 6, "disagree": 0}, "on_each_pair's_order": {"agree": 11, "disagree": 1, "too_close_to_tell": 3}, "mean_difference": 0.633, "mean_absolute_difference_as_percent_of_the_mean_size": 2.2, "mean_absolute_difference_in_changes_between_members_as_percent_of_their_mean_size": 32.8}, "PBEsol against r²SCAN+rVV10": {"on_each_member's_sign": {"agree": 6, "disagree": 0}, "on_each_pair's_order": {"agree": 11, "disagree": 2, "too_close_to_tell": 2}, "mean_difference": 1.32, "mean_absolute_difference_as_percent_of_the_mean_size": 4.6, "mean_absolute_difference_in_changes_between_members_as_percent_of_their_mean_size": 77.5}, "LDA against r²SCAN+rVV10": {"on_each_member's_sign": {"agree": 6, "disagree": 0}, "on_each_pair's_order": {"agree": 11, "disagree": 2, "too_close_to_tell": 2}, "mean_difference": 1.68, "mean_absolute_difference_as_percent_of_the_mean_size": 9.6, "mean_absolute_difference_in_changes_between_members_as_percent_of_their_mean_size": 281.3}}}, {"quantity": "the monoclinic phase's static permittivity normal to the film, with its long axis (when stress-free) at about 55° to the film's normal, its twofold axis at about 55° to the film's normal and the normal within its obtuse angle", "methods_and_checks": ["DFT, for one domain at 0 K, from structures that the learned potential PET-MAD proposed. Each functional has its own relaxations. Against measurements, the static permittivity of stress-free cells in r²SCAN+rVV10 had errors of −31 to +145% (8 values) in HfO2 and its alloys and −11 to +27% (6 values) in ZrO2 and its alloys."], "members": [{"member": "Sr", "r²SCAN+rVV10": 22.3, "r²SCAN": 22.8, "PBEsol": 23.1, "LDA": 21.5}, {"member": "Mg", "r²SCAN+rVV10": 21.2, "r²SCAN": 21.5, "PBEsol": 21.9, "LDA": 20.9}, {"member": "Ca", "r²SCAN+rVV10": 22.0, "r²SCAN": 22.4, "PBEsol": 22.7, "LDA": 21.2}, {"member": "Ba", "r²SCAN+rVV10": 22.6, "r²SCAN": 23.0, "PBEsol": 23.3, "LDA": 21.8}, {"member": "Be", "r²SCAN+rVV10": 21.3, "r²SCAN": 21.7, "PBEsol": 22.0, "LDA": 20.7}, {"member": "Zn", "r²SCAN+rVV10": 22.4, "r²SCAN": 22.8, "PBEsol": 23.2, "LDA": 21.8}], "agreement": {"margin": 0.2, "all methods": {"on_each_member's_sign": {"agree": 6, "disagree": 0}, "on_each_pair's_order": {"agree": 11, "disagree": 0, "too_close_to_tell": 4}}, "r²SCAN against r²SCAN+rVV10": {"on_each_member's_sign": {"agree": 6, "disagree": 0}, "on_each_pair's_order": {"agree": 11, "disagree": 0, "too_close_to_tell": 4}, "mean_difference": 0.4, "mean_absolute_difference_as_percent_of_the_mean_size": 1.8, "mean_absolute_difference_in_changes_between_members_as_percent_of_their_mean_size": 9.4}, "PBEsol against r²SCAN+rVV10": {"on_each_member's_sign": {"agree": 6, "disagree": 0}, "on_each_pair's_order": {"agree": 11, "disagree": 0, "too_close_to_tell": 4}, "mean_difference": 0.733, "mean_absolute_difference_as_percent_of_the_mean_size": 3.3, "mean_absolute_difference_in_changes_between_members_as_percent_of_their_mean_size": 7.5}, "LDA against r²SCAN+rVV10": {"on_each_member's_sign": {"agree": 6, "disagree": 0}, "on_each_pair's_order": {"agree": 12, "disagree": 0, "too_close_to_tell": 3}, "mean_difference": -0.65, "mean_absolute_difference_as_percent_of_the_mean_size": 3.0, "mean_absolute_difference_in_changes_between_members_as_percent_of_their_mean_size": 31.1}}}]}